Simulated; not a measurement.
{"formula": "Ce2C2Cl", "space_group": "C2/c", "property": "magnetic moments under pressure", "method": {"name": "r²SCAN, from cells of slightly less and more volume with the shape and atoms relaxed, at 0 K", "program": "dft", "known_error": "In our tests of r²SCAN on three strongly magnetic metals, the net moment's fall with pressure was within 12% of the measured one in two of them, but three times too small in YFe₂, and in 29 crystals whose d ln m/d ln V was 1 or more, another meta-GGA found no magnetic order in half, and typically differed by a factor of two in the rest."}, "notes": ["The remaining notes are on the crystal's structure and ground state.", "r²SCAN leaves the 4f electron of trivalent Ce at the Fermi level, which can make an insulator a metal. A partly filled 4f shell has several states in r²SCAN, and a calculation can end in one that is up to 0.1 eV per atom above the lowest.", "r²SCAN can give a metal moments that are too large, or that the real one lacks, and can choose the wrong order."], "caution": "Some of these results are doubtful; see the notes after them.", "values": {"log_moment_slope_with_log_volume": 0.9, "hydrostatic_bulk_modulus_GPa": 54.8}, "structure": {"cell": {"a": 14.646, "b": 4.14, "c": 6.605, "beta": 100.94}, "sites": [["Ce", "8f", 0.1504, 0.1921, 0.1502], ["C", "8f", 0.2217, 0.3677, 0.5279], ["Cl", "4e", 0, 0.7063, 0.25]], "relaxed_in": "r²SCAN", "starting_structure": "a calculated one from the Materials Project"}, "ground_state": {"method": "r²SCAN", "program": "dft", "energy_above_hull_meV_per_atom": 0, "magnetic_order": "antiferromagnetic"}, "notes_on_the_results": {"notes": ["With 2% less and more volume (steps of 0.02 in ln V), and the shape and atoms relaxed, in the same magnetic order, the pressure changes by +1.15 and −1.05 GPa, which is a bulk modulus of 54.8 GPa. Each 1% of volume changes a by 0.46%, b by 0.24% and c by 0.32%, and the angles too.", "The integral of the spin density's size, which is 0.39 μB per atom, changes by −1.87% when squeezed and by +1.74% when stretched, so d ln m/d ln V is 0.90.", "Its elastic constants didn't settle whether the structure is mechanically stable, and these results are for it with its symmetry kept.", "The remaining notes are on the crystal's structure and ground state.", "One compound that might be among its lowest competing phases, Ce₁₈C₁₈Cl₁₁ (from the Materials Project, space group P-1, with 47 atoms in its primitive cell), went uncalculated, so the energy above the hull may be too low."]}, "run_times": {"this_property": ["r²SCAN relaxation in a fixed cell, with its SCF unconverged, 8 runs (20 atoms, 240 k-points, spin-polarised): 4.6 to 5.5 min each on 16 vCPUs (AMD EPYC), summing to 40 min.", "r²SCAN relaxation in a fixed cell, 8 runs (20 atoms, 240 k-points, spin-polarised): from 21 min (3 steps) to 35 min (6 steps) on 32 vCPUs (AMD EPYC), summing to 3.4 h.", "r²SCAN relaxation in a fixed cell (20 atoms, 240 k-points, spin-polarised, 3 steps): 7.0 min on 16 vCPUs (AMD EPYC).", "Together these used 123 vCPU-hours."]}}